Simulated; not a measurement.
{"formula": "Sr4RhSn", "space_group": "C2/c", "property": "magnetic ground state among collinear orders", "method": {"name": "r²SCAN", "program": "dft", "known_error": "On metals with no moment on V to Ni or in an f shell in our tests, it told rightly whether a magnet has a net moment or is an antiferromagnet in 4 of 7, gave moments to 7 of 18 that have no magnetic order, and made weak magnets' moments several times too large. Its competing phases and elements may have used any of our builds. Put on one zero, their energies agreed within 0.13 meV per atom in nine of ten, but about one magnetic run in fifty ended in another state."}, "notes": ["The moments are spins alone, and a site's is that within a sphere whose radius is about 0.4 of its atom's shortest bond.", "A label such as Sr1 counts that element's sites, in the structure's order."], "caution": "Some of these results are doubtful; see the notes after them.", "values": {"magnetic_order": "antiferromagnetic", "kind_of_order_is_decided_in_this_method": false, "net_moment_μB_per_formula_unit": 0.0, "site_moments_μB": {"Sr1": [0.02, -0.02], "Sr2": [0.01, -0.01], "Rh": [0.02, -0.02], "Sn": [0.03, -0.03]}, "list_of_orders": [{"order": "spins opposed in all of the Sr1–Sr1 pairs at 3.93 Å and all at 4.07 Å", "energy_meV_per_magnetic_atom": -12.3}, {"order": "the ground state's order (spins opposed in half of the Rh–Sr1 pairs at 3.18 Å, none of the Sr1–Sr1 pairs at 3.93 Å and none at 4.07 Å)", "energy_meV_per_magnetic_atom": -12.1}, {"order": "spins opposed in half of the Sr1–Sr2 pairs at 3.69 Å, half of the Sr2–Sr2 pairs at 3.87 Å, none of the Sr1–Sr1 pairs at 3.93 Å and all at 4.07 Å", "energy_meV_per_magnetic_atom": -8.7}, {"order": "parallel spins", "energy_meV_per_magnetic_atom": 0}]}, "structure": {"cell": {"a": 9.891, "b": 14.68, "c": 6.846, "beta": 119.45}, "sites": [["Sr", "8f", 0.1165, 0.1697, 0.0791], ["Sr", "8f", 0.2138, 0.4384, 0.3027], ["Rh", "4e", 0, 0.001, 0.25], ["Sn", "4e", 0, 0.6348, 0.25]], "relaxed_in": "r²SCAN", "starting_structure": "a calculated one from the Alexandria database"}, "ground_state": {"method": "r²SCAN", "program": "dft", "energy_above_hull_meV_per_atom": 50}, "notes_on_the_results": {"notes": ["Another order may be lowest once the structure distorts, so the kind of order isn't decided.", "By their coarse meshes of k-points, the list's energies can be several meV off.", "Spins are opposed in all of the Rh–Rh pairs at 3.42 Å. Each spin is spread over several atoms or lies between them. The spin density's absolute value adds up to 0.80 μB per formula unit, and the moments within atomic spheres, without their signs, to 0.11. The state that counts as parallel spins has a net moment of 0.55 μB per formula unit. DFT often gives a metal weak moments that the real one lacks, so this one's may not be real.", "This is the lowest state found from 17 collinear starts. The list's distances and energies, per Rh, are from rougher runs with fewer k-points, on the structure relaxed from parallel spins. With the two compared states relaxed and with the full k-points, this state lies 18.6 meV per Rh below parallel spins. Most of the moment lies outside the spheres of the atoms that count as magnetic, so these energies aren't couplings between those atoms' spins. The list leaves out the starts that lost their opposed spins, or that were compared only on other k-points, and some higher states. With the full k-points, the start that is lowest in the list ends 6.8 meV per Rh above this order, before either is relaxed. On the structure relaxed from parallel spins, this order lies 18.2 meV per Rh below them with the full k-points, and 18.3 below them with a finer mesh.", "Its bands and formation energy have no values with spin–orbit coupling, since the run with it ended with other moments than the run without, which may or may not be the coupling's doing.", "In a separate calculation, with parallel spins, its atoms moved to a distorted structure that may lie as low as this state or lower, so the crystal may distort."]}}